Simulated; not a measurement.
{"formula": "TiPd4Cu", "space_group": "C2/m", "property": "plasma frequency and Fermi velocity", "method": {"name": "r²SCAN", "program": "The DFT code and BoltzTraP2 26.3.1", "known_error": "In our tests on 28 metals, its plasma frequencies missed the measured ones by 13% in the median and were mostly too high, most of all in the magnets Fe and FeSn, at 1.7 and 2.6 times the measured."}, "notes": ["BoltzTraP2 interpolated the bands from 614 irreducible k-points. The sums over the Fermi surface are at 300 K, without spin–orbit coupling. The plasma frequency is Drude's, unscreened. All electrons are taken to have one mean free path λ, which isn't calculated. Correlations that make electrons heavier are left out."], "values": {"plasma_frequency_eV": 4.03, "rms_fermi_velocity_1e5_m_per_s": 4.74, "resistivity_times_mean_free_path_1e-16_ohm_m2": 15.4, "lowest_plasma_frequency_eV": 3.25, "highest_plasma_frequency_eV": 4.81, "resistivity_times_mean_free_path_along_best_axis_1e-16_ohm_m2": 12.1, "resistivity_times_mean_free_path_along_worst_axis_1e-16_ohm_m2": 20.0}, "structure": {"cell": {"a": 9.186, "b": 3.555, "c": 5.584, "beta": 108.55}, "sites": [["Ti", "2a", 0, 0, 0], ["Pd", "4i", 0.3421, 0, 0.174], ["Pd", "4i", 0.3439, 0, 0.6723], ["Cu", "2c", 0, 0, 0.5]], "relaxed_in": "r²SCAN", "starting_structure": "a calculated one from the Alexandria database"}, "ground_state": {"method": "r²SCAN", "program": "dft", "energy_above_hull_meV_per_atom": 42, "magnetic_order": "none"}, "notes_on_the_results": {"notes": ["The plasma frequency is 4.81 eV at 22° from c, 3.90 at 5° from [101] and 3.25 along b, with a root mean square of 4.03. On their own k-mesh, these sums have 0.40 states per eV and atom at the Fermi level.", "The resistivity times λ is 12.1 × 10⁻¹⁶ Ω m² at 17° from [10−1], 16.0 at 12° from [101] and 20.0 along b, with a harmonic mean of 15.4."]}, "run_times": {"this_property": ["r²SCAN single point with band energies (6 atoms, 525 k-points, bands at 262 k-points): 21 s on 4 vCPUs (AMD EPYC).", "r²SCAN single point with band energies, 2 runs (6 atoms, 525 k-points): 9 s (bands at 320 k-points) and 10 s (bands at 614 k-points) on 16 vCPUs (AMD EPYC).", "BoltzTraP2, band interpolation and Boltzmann transport, 2 runs (6 atoms, 3 bands): 4 s (262 irreducible k-points) and 5 s (614 irreducible k-points) on 4 vCPUs (AMD EPYC).", "Together these used 7.1 vCPU-minutes."]}}